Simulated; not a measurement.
{"formula": "GdUH2I4", "space_group": "P-6m2", "property": "Mössbauer parameters", "of": {"nucleus": "155Gd"}, "method": {"name": "r²SCAN+rVV10", "program": "dft", "known_error": "In our tests its isomer shifts missed 17 measured ones by 0.02 mm/s on average, of a range of 0.7."}, "notes": ["The parameters are for atoms at rest. Velocities are for the γ ray of 86.5 keV. The coupling is eQVzz, for the ground level's tabulated quadrupole moment Q of +1270 mb (Stone, IAEA, INDC(NDS)-0833, 2021).", "The isomer shift is against a source in SmPd₃, from the density at the nucleus by a straight line that is fitted to the measured shifts of 17 sites. Thirteen of those sites are in closely related silicides, and none is in an oxide. In our tests on three metals, Vzz was 0.4 to 1.6 times the measured one.", "Spin–orbit coupling is left out, which can move the gradients at and beside Gd, U and I. In our tests it moved some heavy elements' by next to nothing, and Bi's in Bi₂Se₃ by over half.", "The gradients are those of the magnetic state, whose order, uneven filling of the orbitals or slight distortion can give a site a gradient or an asymmetry that the structure's symmetry forbids.", "The remaining notes are on the crystal's structure and ground state.", "A partly filled 5f shell has several states in r²SCAN, and a calculation can end in one that is up to 0.1 eV per atom above the lowest, with another gap and another ranking of the magnetic orders.", "The ground state's moments on uranium are the spins alone, without the orbital moments that spin–orbit coupling brings. The real moments on uranium, and their order, may be quite different, or they may vanish.", "r²SCAN puts the filled 5f levels of uranium too high and the empty ones too low, so the real gap may be much wider than r²SCAN's, as it was by 1.5 to 2 eV in our tests of three dioxides.", "The ground state's two gaps alone don't show whether spin–orbit coupling has inverted the bands.", "With spin–orbit coupling a gap in r²SCAN+rVV10 is usually too narrow, unless the bands are inverted, so it needn't be nearer the real one than the gap without.", "r²SCAN+rVV10 can choose the wrong magnetic order, or give one to a crystal that really has none."], "caution": "The crystal's structure or ground state is in some doubt; see the notes after the results.", "structure": {"cell": {"a": 4.056, "c": 15.498}, "sites": [["Gd", "1a", 0, 0, 0], ["U", "1b", 0, 0, 0.5], ["H", "1c", "1/3", "2/3", 0], ["H", "1f", "2/3", "1/3", 0.5], ["I", "2h", "1/3", "2/3", 0.3585], ["I", "2i", "2/3", "1/3", 0.1363]], "relaxed_in": "r²SCAN+rVV10", "starting_structure": "a calculated one from the Open Quantum Materials Database"}, "values": {"sites": {"Gd": {"isomer_shift_mm_per_s": 0.64, "quadrupole_coupling_mm_per_s": 2.66, "Vzz_1e21_V_per_m2": 6.05, "asymmetry": 0.01, "Vzz_axis": "along c"}}}, "ground_state": {"method": "r²SCAN+rVV10", "program": "dft", "energy_above_hull_meV_per_atom": 1, "magnetic_order": "ferrimagnetic", "kind_of_order_is_decided_in_this_method": false}, "notes_on_the_results": {"notes": ["No hyperfine field is given, since in our tests at Eu and Gd its contact part was 3 to 8 times the whole measured field.", "The remaining notes are on the crystal's structure and ground state.", "The magnetic order is undecided, since the lowest states are too close to rank with confidence.", "In its magnetic order, a distortion shifts atoms by up to 0.02 Å, which is averaged out in the structure that is given."]}, "run_times": {"this_property": ["r²SCAN+rVV10 single point with electric field gradients (16 atoms, 200 k-points, spin-polarised): 10 min on 16 vCPUs (Intel Xeon)."]}}